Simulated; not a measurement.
{"formula": "Al2GeO4F2", "space_group": "Pnma", "property": "elastic stiffness", "method": {"name": "r²SCAN, from the stresses under strains of about 1% with the atoms relaxed, at 0 K", "program": "dft", "known_error": "In our tests of r²SCAN on semiconductors and insulators without moments, the bulk modulus was typically 6% from the measured one (167 crystals), and the shear modulus 4%, mostly too high (57)."}, "notes": ["The constants are the independent ones, in Voigt's notation, with x along a and y in the plane of a and b.", "The first three moduli are a polycrystal's, as Hill's means of Reuss's and Voigt's bounds, and they give the sound speeds and the Debye temperature. The hydrostatic bulk modulus is a single crystal's, in the limit of zero pressure. The minimum conductivity is Cahill's estimate of what vibrations alone would carry in the same solid fully disordered, at high temperature, and isn't the crystal's.", "An elastically stable crystal can still have unstable vibrations.", "The remaining notes are on the crystal's structure and ground state.", "The gap in r²SCAN is typically 20 to 30% too narrow, by our tests."], "values": {"bulk_modulus_GPa": 145, "shear_modulus_GPa": 95.4, "young_modulus_GPa": 235, "poisson_ratio": 0.23, "elastically_stable": true, "elastic_constants_GPa": {"C11": 297, "C12": 74.2, "C13": 110, "C22": 270, "C23": 74.8, "C33": 230, "C44": 109, "C55": 101, "C66": 93.8}, "density_g_per_cm3": 4.16, "hydrostatic_bulk_modulus_GPa": 144, "bulk_modulus_bounds_GPa": [144, 146], "shear_modulus_bounds_GPa": [94.3, 96.5], "universal_anisotropy_index": 0.13, "bulk_over_shear_modulus": 1.52, "young_moduli_along_x_y_z_GPa": [238, 240, 180], "linear_compressibilities_along_x_y_z_per_TPa": [1.74, 2.47, 2.71], "longitudinal_sound_speed_km_per_s": 8.09, "transverse_sound_speed_km_per_s": 4.79, "mean_sound_speed_km_per_s": 5.3, "debye_temperature_K": 730, "minimum_lattice_thermal_conductivity_W_per_m_K": 2.1}, "structure": {"cell": {"a": 8.988, "b": 8.529, "c": 4.758}, "sites": [["Al", "8d", 0.131, 0.082, 0.093], ["Ge", "4c", 0.4399, 0.25, 0.9003], ["O", "4c", 0.0345, 0.25, 0.2786], ["O", "4c", 0.2462, 0.25, 0.9563], ["O", "8d", 0.0088, 0.5838, 0.2063], ["F", "8d", 0.249, 0.5534, 0.8959]], "relaxed_in": "r²SCAN", "starting_structure": "a measured one from the Crystallography Open Database"}, "ground_state": {"method": "r²SCAN", "program": "dft", "energy_above_hull_meV_per_atom": 0, "magnetic_order": "none"}, "run_times": {"this_property": ["r²SCAN relaxation in a fixed cell for the elastic constants, 7 runs (36 atoms, 54 k-points): from 9 s (1 step) to 44 s (5 steps) on 16 vCPUs, summing to 2.5 min."]}}